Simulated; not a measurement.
{"formula": "Sc6PdP2S3", "space_group": "C2/m", "property": "relaxed structure and formation energy", "method": {"name": "r²SCAN", "program": "dft", "known_error": "On compounds other than oxides and halides in our tests, it missed measured formation enthalpies by 0.06 eV per atom and volumes by 1.6% on average. Its competing phases and elements may have used any of our builds. Put on one zero, their energies agreed within 0.13 meV per atom in nine of ten, but about one magnetic run in fifty ended in another state."}, "notes": ["A learned potential took the relaxation's first steps, and DFT finished it. No distortion of lower symmetry was looked for, except any that an order of spins or orbitals brings, so the crystal may be unstable against one.", "The hull is built from a list of measured and predicted phases of these elements, in the same method. Most of those were relaxed by a learned potential and then loosely by DFT, which in a few left the potential's cell as it was.", "In our tests the cohesive energies of 22 transition metals missed by 0.4 eV per atom on average, and a compound carries its elements' errors in proportion.", "The states at the Fermi level are averaged over about 0.1 eV.", "A label such as Sc1 counts that element's sites, in the structure's order.", "Our list of phases has no other structure of this formula, so none was compared."], "values": {"formation_energy_eV_per_atom": -1.744, "energy_above_hull_meV_per_atom": 75, "cohesive_energy_eV_per_atom": 5.4, "band_gap_eV": 0.0, "states_at_fermi_level_per_eV_per_atom": 0.44, "unenhanced_sommerfeld_coefficient_mJ_per_K2_per_mol_of_atoms": 1.04, "density_g_per_cm3": 4.01, "volume_Å3_per_atom": 18.46, "magnetic_order": "none", "dimensions_of_bonding": 3, "is_polar": false, "nearest_neighbours_Å": {"Sc–S": 2.58, "Sc–P": 2.61, "Sc–Pd": 2.68}, "neighbours": {"Sc1": "3 P at 2.61 Å, 3 S (2 at 2.68 and 1 at 2.70 Å) and 12 Sc at 3.61 to 3.86 Å [ScP₃S₃ octahedron]", "Sc2": "3 S (1 at 2.58 and 2 at 2.68 Å), 2 P at 2.61 Å, 1 Pd at 2.70 Å and 12 Sc at 3.65 to 3.86 Å", "Sc3": "3 S (2 at 2.61 and 1 at 2.65 Å), 1 P at 2.61 Å, 2 Pd at 2.68 Å and 12 Sc at 3.67 to 3.87 Å", "Pd": "6 Sc (4 at 2.68 and 2 at 2.70 Å) [octahedron]", "P": "6 Sc at 2.61 Å", "S1 and S2": "6 Sc at 2.58 to 2.70 Å"}, "shortest_distances_of_other_pairs_Å": {"Pd–Pd": 3.71}, "lowest_mixture_of_other_formulas": [{"formula": "Sc3PS2", "space_group": "Immm", "share_of_atoms": 0.5, "formation_energy_eV_per_atom": -2.025, "structure_is_from": "Alexandria"}, {"formula": "Sc2PS", "space_group": "R-3m", "share_of_atoms": 0.333, "formation_energy_eV_per_atom": -1.966, "structure_is_by_analogy": true}, {"formula": "ScPd", "space_group": "Pm-3m", "share_of_atoms": 0.167, "formation_energy_eV_per_atom": -0.908, "structure_is_from": "the Materials Project"}], "energy_above_that_mixture_meV_per_atom": 75}, "structure": {"cell": {"a": 16.334, "b": 3.709, "c": 7.538, "beta": 104.04}, "sites": [["Sc", "4i", 0.1702, 0, 0.5773], ["Sc", "4i", 0.1705, 0, 0.0902], ["Sc", "4i", 0.4996, 0, 0.7431], ["Pd", "2a", 0, 0, 0], ["P", "4i", 0.3347, 0, 0.6691], ["S", "2c", 0, 0, 0.5], ["S", "4i", 0.333, 0, 0.1681]], "relaxed_in": "r²SCAN", "before_relaxation": {"source": "a calculated one from the Alexandria database", "space_group": "C2/m", "cell": {"a": 16.341, "b": 3.716, "c": 7.547, "beta": 103.87}, "sites": [["Sc", "4i", 0.17, 0, 0.5783], ["Sc", "4i", 0.1716, 0, 0.0916], ["Sc", "4i", 0.499, 0, 0.7397], ["Pd", "2a", 0, 0, 0], ["P", "4i", 0.3344, 0, 0.6683], ["S", "2c", 0, 0, 0.5], ["S", "4i", 0.3336, 0, 0.1674]]}}, "notes_on_the_results": {"notes": ["Through its 3 P and 3 S, Sc1 shares edges with 12 Sc, and corners with 6 Sc (Sc–P/S–Sc 176 to 180°). Through its 2 P and 3 S, Sc2 shares edges with 8 Sc, and corners with 9 Sc (Sc–P/S–Sc 91 to 179°). Through its 1 P and 3 S, Sc3 shares edges with 5 Sc, and corners with 10 Sc (Sc–S/P–Sc 91 to 180°). That count leaves out Pd.", "The formation energy is relative to hcp Sc (ferromagnetic in r²SCAN, unlike the real metal; the moments lower that metal by about 40 meV per Sc atom), fcc Pd (ferromagnetic in r²SCAN, unlike the real metal; the moments lower that metal by about 10 meV per Pd atom), black P (measured enthalpies usually start from red P or else from white P, which lies higher) and orthorhombic S₈.", "No lower state came from starting with parallel or opposed spins."]}, "run_times": {"relaxation_and_ground_state": ["The learned potential PET-MAD, first guess at the structure, which DFT may not use (12 atoms): 18 s on 4 vCPUs (Intel Xeon).", "r²SCAN single point, 3 runs (12 atoms): from 11 s (192 k-points, light settings) to 12 s (160 k-points, light settings) on 4 vCPUs (AMD EPYC), summing to 35 s.", "r²SCAN single point, 9 runs: from 9 s (12 atoms, 160 k-points, spin-polarised, light settings) to 28 s (24 atoms, 96 k-points, spin-polarised, light settings) on 16 vCPUs, summing to 2.0 min.", "r²SCAN relaxation (12 atoms, 200 k-points, 5 steps): 21 s on 16 vCPUs (Intel Xeon).", "r²SCAN single point with band energies (12 atoms, 240 k-points, bands at 282 k-points): 11 s on 16 vCPUs (AMD EPYC).", "Together these used 45 vCPU-minutes."]}}